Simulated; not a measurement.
{"formula": "As2Se3", "space_group": "P-1", "property": "Seebeck coefficient against doping and temperature", "of": {"carriers": "electrons"}, "method": {"name": "Boltzmann equation at a constant relaxation time, on r²SCAN's bands with spin–orbit coupling and without rVV10", "program": "The DFT code and BoltzTraP2 26.3.1", "known_error": "In our only tests with gaps over 1 eV in r²SCAN, on three oxides and TiCoSb, whose gaps reach 2.2 eV, it fell short of all 14 measured coefficients, typically by a third. Our checks add no k-points between the lines that a note describes, so a value can occasionally be off by several times what they show, above all where many bands cross near an edge, as in a supercell."}, "notes": ["Each mass is that of one parabolic band with as many electrons and the same conductivity or Seebeck coefficient.", "The values without an axis are for grains of all orientations side by side. In so low a symmetry the axes are the conductivity's principal ones, which are found anew at each doping and temperature.", "While one sign of carrier conducts, the coefficient depends on how the relaxation time changes with energy, and not on its length. The second set of values has scattering in proportion to the density of states, which in doped crystals missed measurements by more, nearly always falling short, and sometimes had the wrong sign.", "The highest power factor is sought among the dopings of 10¹⁷ to 10²¹ per cm³ that give the coefficient the carriers' own sign, and leave the Fermi level within 0.5 eV of the gap.", "Doping only moves the Fermi level in the static crystal's bands, which is crude at 10²¹ per cm³. Phonon drag and polarons are left out, and whether the crystal can be so doped or so heated isn't calculated.", "The remaining notes are on the crystal's structure and ground state.", "The gap in r²SCAN+rVV10 is typically 20 to 30% too narrow, by our tests."], "values": {"net_doping_per_cm3": [1e+18, 1e+19, 1e+20, 1e+21], "seebeck_coefficient_microvolt_per_K": {"300 K": [-518, -321, -140, -33], "600 K": [-612, -414, -224, -69], "900 K": [-669, -472, -277, -106]}, "seebeck_coefficient_with_scattering_by_density_of_states_microvolt_per_K": {"300 K": [-474, -278, -96, 13], "600 K": [-550, -352, -158, 1], "900 K": [-600, -403, -207, -31]}, "seebeck_coefficient_by_axis_microvolt_per_K": {"best conducting": {"300 K": [-515, -318, -134, -18], "600 K": [-600, -402, -210, -47], "900 K": [-651, -454, -258, -81]}, "second": {"300 K": [-518, -321, -142, -42], "600 K": [-618, -420, -231, -82], "900 K": [-679, -482, -288, -120]}, "third": {"300 K": [-537, -342, -168, -60], "600 K": [-659, -461, -271, -105], "900 K": [-717, -520, -325, -144]}}, "conductivity_over_relaxation_time_1e18_per_ohm_m_s": {"300 K": [0.045, 0.44, 4.2, 25], "600 K": [0.036, 0.35, 3.3, 21], "900 K": [0.026, 0.26, 2.5, 17]}, "conductivity_over_relaxation_time_by_axis_1e18_per_ohm_m_s": {"best conducting": {"300 K": [0.087, 0.87, 8.1, 41], "600 K": [0.066, 0.65, 6.1, 32], "900 K": [0.045, 0.45, 4.2, 25]}, "second": {"300 K": [0.034, 0.33, 3.1, 20], "600 K": [0.027, 0.27, 2.6, 17], "900 K": [0.021, 0.21, 2.0, 15]}, "third": {"300 K": [0.013, 0.13, 1.3, 15], "600 K": [0.013, 0.14, 1.4, 13], "900 K": [0.013, 0.12, 1.2, 11]}}, "undoped_seebeck_coefficient_microvolt_per_K": {"600 K": -274, "900 K": -172}, "undoped_seebeck_coefficient_with_scattering_by_density_of_states_microvolt_per_K": {"600 K": null, "900 K": null}, "undoped_seebeck_coefficient_by_axis_microvolt_per_K": {"best conducting": {"600 K": -406, "900 K": -271}, "second": {"600 K": null, "900 K": null}, "third": {"600 K": null, "900 K": -80}}, "undoped_conductivity_over_relaxation_time_1e18_per_ohm_m_s": {"600 K": 7.6e-06, "900 K": 0.0012}, "undoped_conductivity_over_relaxation_time_by_axis_1e18_per_ohm_m_s": {"best conducting": {"600 K": 1.3e-05, "900 K": 0.0019}, "second": {"600 K": 6.5e-06, "900 K": 0.0011}, "third": {"600 K": 3.6e-06, "900 K": 0.00067}}, "undoped_carriers_of_each_sign_per_cm3": {"600 K": 130000000000000.0, "900 K": 2.7e+16}, "fermi_level_above_the_conduction_band_bottom_eV": {"300 K": [-0.09, -0.03, 0.05, 0.21], "600 K": [-0.25, -0.13, 0.0, 0.19], "900 K": [-0.43, -0.25, -0.07, 0.16]}, "conductivity_mass_in_electron_masses": {"300 K": [0.63, 0.64, 0.67, 1.1], "600 K": [0.79, 0.8, 0.84, 1.4], "900 K": [1.1, 1.1, 1.1, 1.7]}, "seebeck_mass_in_electron_masses": {"300 K": [1.2, 1.2, 1.2, 1.1], "600 K": [1.3, 1.3, 1.3, 1.2], "900 K": [1.3, 1.3, 1.3, 1.3]}, "highest_power_factor_over_relaxation_time_1e10_W_per_m_K2_s": {"300 K": 8.2, "600 K": 19, "900 K": 25}, "doping_at_that_power_factor_per_cm3": {"300 K": 9e+19, "600 K": 2e+20, "900 K": 4e+20}, "seebeck_coefficient_at_that_power_factor_microvolt_per_K": {"300 K": -145, "600 K": -161, "900 K": -178}, "gap_of_these_bands_eV": 1.42}, "structure": {"cell": {"a": 6.063, "b": 9.103, "c": 10.547, "alpha": 102.12, "beta": 102.63, "gamma": 89.73}, "sites": [["As", "2i", 0.0573, 0.1292, 0.1643], ["As", "2i", 0.1786, 0.8173, 0.3373], ["As", "2i", 0.3925, 0.6878, 0.6667], ["As", "2i", 0.3942, 0.3701, 0.8275], ["Se", "2i", 0.0545, 0.2848, 0.8804], ["Se", "2i", 0.0854, 0.0779, 0.3829], ["Se", "2i", 0.2316, 0.3792, 0.2438], ["Se", "2i", 0.2604, 0.4275, 0.6104], ["Se", "2i", 0.3219, 0.7824, 0.8853], ["Se", "2i", 0.4955, 0.881, 0.2551]], "relaxed_in": "r²SCAN+rVV10", "starting_structure": "a guess, made by putting other elements into another crystal's structure, and relaxing or resizing it with learned potentials"}, "ground_state": {"method": "r²SCAN+rVV10", "program": "dft", "energy_above_hull_meV_per_atom": 21, "magnetic_order": "none"}, "notes_on_the_results": {"notes": ["The bands have a gap of 1.42 eV, against a gap of 1.44 eV without spin–orbit coupling.", "Within 0.3 eV of their bottom, the conduction bands have minima at a point near k = (0.33, −0.4, 0.03) (2 valleys), at a point near k = (0.4, 0.48, −0.44) (2 valleys, 0.14 eV higher), at a point near k = (0.27, 0.48, −0.17) (2 valleys, 0.29 eV higher) and at a point near k = (0.32, 0.46, −0.61) (2 valleys, 0.29 eV higher). Here k is in the reciprocal axes of the conventional cell. Valleys with a barrier of under 15 meV between them count as one. Where two bands cross, the interpolation can make the crossing look like a valley.", "The sums count the calculated bands' states within 1.2 eV of the band edges, with BoltzTraP2's limit on the Fermi function's argument (fd._FD_XMAX) set to 60. For the second set, our script finds the mean squared velocity at each energy in bins of 0.005 meV, on up to eight randomly shifted k-meshes.", "BoltzTraP2 interpolated the bands from 1,120 k-points that symmetry leaves distinct, and misses further points near the edges by about 1 meV. The crystal's lattice planes lie up to 10.1 Å apart, so each k-point near a band edge was put on a line of 12 across the zone, at right angles to those planes. As a check, the sums were repeated with lines of half as many, and with a Fourier series that is smoother from one line to the next, each time with other random shifts. That changes the given tables of Seebeck coefficients and conductivities by 4% or less, with a coefficient's size taken as at least 86 μV/K and at most 500. Any that it changes by over 5%, or doesn't give, is null, as is an axis's coefficient wherever its conductivity is. So is any mass or power factor that rests on one, or itself changes by over 10%, or whose best doping isn't settled.", "The undoped values hang on the gap, and the coefficient above all on the assumption that electrons and holes have the same relaxation time. At 600 and 900 K they hold only for a perfect crystal, since a real one's defects can outnumber so few carriers. At 300 K so few carriers cross the gap that they aren't given.", "The remaining notes are on the crystal's structure and ground state.", "The crystal lies 21 meV per atom above another structure of this formula, a measured one (COD 9011471) in space group P2_1/c."]}, "run_times": {"this_property": ["r²SCAN single point (20 atoms, 24 k-points): 25 s on 4 vCPUs (AMD EPYC).", "r²SCAN single point (20 atoms, 72 k-points): 20 s on 16 vCPUs (AMD EPYC).", "r²SCAN single point with band energies, 3 runs (20 atoms, 24 k-points): from 15 s (bands at 15 k-points) to 26 s (bands at 84 k-points) on 16 vCPUs (AMD EPYC), summing to 61 s.", "r²SCAN+SOC single point with band energies, 5 runs (20 atoms, 24 k-points): from 81 s (bands at 38 k-points) to 4.1 min (bands at 101 k-points) on 16 vCPUs (Intel Xeon), summing to 13 min.", "r²SCAN+SOC single point with band energies, 6 runs (20 atoms, 24 k-points): from 2.1 min (bands at 130 k-points) to 9.6 min (bands at 129 k-points) on 16 vCPUs (Intel Xeon), summing to 28 min.", "BoltzTraP2, band interpolation and Boltzmann transport, 3 runs (20 atoms, 17 bands): from 26 s (892 irreducible k-points) to 29 s (1,120 irreducible k-points) on 4 vCPUs (Intel Xeon), summing to 81 s.", "BoltzTraP2, band interpolation and search for valleys (20 atoms, 17 bands, 347 irreducible k-points): 2 s on 4 vCPUs (AMD EPYC).", "Together these used 11 vCPU-hours."]}}